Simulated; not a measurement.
{"formula": "TlEuPS4", "space_group": "Pnma", "property": "orbital make-up of the electronic states", "method": {"name": "r²SCAN+rVV10, with Löwdin's projections of the states", "program": "our DFT code", "known_error": "In our tests on 61 crystals, our DFT code and VASP agreed within 0.05 eV on a centre and 1 point on a share nine times in ten, but another choice of orbitals often changes a share by 10 to 60% of itself, and typically moves a centre by 0.1 eV, or by 0.3 for an early metal's d and 0.7 for a metal's p."}, "notes": ["Our DFT code projects the states on free atoms' orbitals, made orthogonal by Löwdin's method, and our own script averages over energy, so counts and shares are approximate.", "A shell's centre is the mean energy of the middle 80% of its filled states, over all its element's atoms, and its marks are the means around their 10% and 90% points. Its count includes its share of the bonds, so a formally empty shell has one too.", "Energies are from the valence-band top, and states are counted down to −12 eV, or −17 for Tl 6s, Tl 6p, Eu 5d, P 3p and S 3p. A shell may have gaps between its marks, so its centre is a mean and needn't be a level. Weight in a distant band can pull a mark far out, and the centre too.", "The shares of the highest filled and the lowest empty state are means over any states that are degenerate with them. Those within 0.3 eV can differ, since a flatter band nearby can outweigh that state.", "The rest of the states lies in shells that aren't named, such as most elements' outer s, or in no orbital, as between the atoms. Most metals' empty p shells aren't projected on, so their neighbours' counts and shares take in part of that weight.", "The d shell of Eu is wide enough to take in part of the neighbours' states, so its weight in the filled states can be too high.", "These states are calculated without spin–orbit coupling, which would split Eu 4f and Tl 6p, and could mix or swap the make-up of the band edges.", "The remaining notes are on the crystal's structure and ground state.", "r²SCAN can make the volume of a compound of divalent Eu 5% too small.", "r²SCAN puts europium's filled 4f states too high, so the real gap may be much wider than r²SCAN's.", "With spin–orbit coupling a gap in r²SCAN+rVV10 is usually too narrow, so it needn't be nearer the real one than the gap without.", "r²SCAN+rVV10 can choose the wrong magnetic order, or give one to a crystal that really has none."], "caution": "The crystal's structure or ground state is in some doubt; see the notes after the results.", "values": {"filled_shells": {"Tl 6s": {"electrons_per_atom": 1.9, "centre_eV": -5.71, "lower_mark_eV": -7.6, "upper_mark_eV": -2.7}, "Tl 6p": {"electrons_per_atom": 0.8, "centre_eV": null, "lower_mark_eV": null, "upper_mark_eV": -2.8}, "Eu 5d": {"electrons_per_atom": 1.2, "centre_eV": null, "lower_mark_eV": null, "upper_mark_eV": -2.8}, "Eu 4f": {"electrons_per_atom": 6.9, "centre_eV": -0.05, "lower_mark_eV": -0.1, "upper_mark_eV": 0.0}, "P 3p": {"electrons_per_atom": 2.8, "centre_eV": null, "lower_mark_eV": null, "upper_mark_eV": -6.2}, "S 3p": {"electrons_per_atom": 4.5, "centre_eV": -4.22, "lower_mark_eV": -7.4, "upper_mark_eV": -2.6}}, "shares_within_0.3_eV_of_the_valence_band_top_percent": {"Eu 4f": 98, "S 3p": 1, "the rest": 1}, "shares_within_0.3_eV_of_the_conduction_band_bottom_percent": {"Tl 6p": 35, "S 3p": 18, "Eu 4f": 16, "Eu 5d": 3, "P 3p": 3, "Tl 6s": 1, "the rest": 23}, "shares_of_the_highest_filled_state_percent": {"Eu 4f": 98, "S 3p": 1, "Eu 5d": 1}, "shares_of_the_lowest_empty_state_percent": {"Eu 4f": 50, "Tl 6p": 24, "S 3p": 10, "P 3p": 2, "Eu 5d": 1, "the rest": 13}}, "structure": {"cell": {"a": 12.06, "b": 6.542, "c": 8.688}, "sites": [["Tl", "4c", 0.1013, 0.25, 0.1274], ["Eu", "4c", 0.1415, 0.25, 0.6077], ["P", "4c", 0.3475, 0.25, 0.8766], ["S", "4c", 0.4343, 0.25, 0.0787], ["S", "4c", 0.4474, 0.25, 0.6875], ["S", "8d", 0.2451, -0.0001, 0.8665]], "relaxed_in": "r²SCAN+rVV10", "starting_structure": "a calculated one from the Materials Project"}, "ground_state": {"method": "r²SCAN+rVV10", "program": "our DFT code", "energy_above_hull_meV_per_atom": 0, "magnetic_order": "antiferromagnetic", "kind_of_order_is_decided_in_this_method": false}, "notes_on_the_results": {"notes": ["Part of Tl 6p lies far down, among the s bands, which pull its lower mark down to −13.1 eV, and can pull its centre too, which comes out at −5.37 eV, so neither is given as a value.", "Part of Eu 5d lies far down, among the s bands, which pull its lower mark down to −14.6 eV, and can pull its centre too, which comes out at −5.72 eV, so neither is given as a value.", "Part of P 3p lies far down, among the s bands, which pull its lower mark down to −14.7 eV, and can pull its centre too, which comes out at −9.55 eV, so neither is given as a value.", "The remaining notes are on the crystal's structure and ground state.", "The magnetic order is undecided, since the lowest states are too close to rank with confidence."]}, "run_times": {"this_property": ["Our DFT code, r²SCAN+rVV10 single point with density of states (28 atoms, 60 k-points, 315-point k-mesh for the density of states, spin-polarised): 5.3 min on 16 vCPUs (AMD EPYC)."]}}